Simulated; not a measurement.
{"formula": "Sr2FeSbO6", "space_group": "C2/m", "property": "refractive index and optical absorption", "method": {"name": "r²SCAN+U by independent particles, moved to HSE06's gap, without excitons, local fields, phonons or spin–orbit coupling", "program": "dft", "known_error": "We have no test on magnets, and in our tests on 54 other crystals with direct gaps over 1.2 eV, it missed the refractive index measured below the gap by 3% on average."}, "notes": ["In a magnet one shift for all transitions is crude, and those within an ion's own shell, which colour many such crystals, are missing. Its magnetic order, with its orbitals, has less symmetry than the given structure, and so adds to any difference between polarisations. Domains, or warmth, would average that part out. If p, d or f levels of Sb form a band edge, spin–orbit coupling mixes them, which can brighten a weak or forbidden transition, though not one that parity forbids.", "The onsets share the error of HSE06's gap. In our tests on 44 magnetic insulators of 3d metals, HSE06 missed the measured gap, mostly an edge of absorption, by 0.7 eV on average, and was usually too wide.", "The remaining notes are on the crystal's structure and ground state.", "In our tests on oxides, the gap in r²SCAN with a U missed measured ones by 0.5 eV on average, and was about as often too wide as too narrow.", "r²SCAN+U can choose the wrong magnetic order, or give one to a crystal that really has none."], "caution": "The crystal's structure or ground state is in some doubt; see the notes after the results.", "values": {"refractive_index_at_long_wavelengths": 2.02, "electronic_permittivity": 4.08, "refractive_index_at_589_nm": 2.08, "refractive_index_at_589_nm_by_polarisation": {"at 59° from b": 2.07, "at 43° from b": 2.07, "at 27° from c": 2.09}, "birefringence_at_long_wavelengths": 0.018, "birefringence_at_589_nm": 0.02, "abbe_number": 22, "onset_of_direct_absorption_at_1_per_μm_eV": 3.93, "onset_above_band_gap_eV": 0.45, "onset_of_direct_absorption_at_10_per_μm_eV": 4.13, "direct_absorption_at_589_nm_per_μm": 0, "efficiency_of_an_ideal_solar_cell_0.5_μm_thick_by_direct_absorption_percent": 0.1}, "structure": {"cell": {"a": 9.705, "b": 5.601, "c": 5.637, "beta": 125.49}, "sites": [["Sr", "4i", 0.2501, 0, 0.7476], ["Fe", "2a", 0, 0, 0], ["Sb", "2d", 0, 0.5, 0.5], ["O", "4i", 0.2522, 0, 0.2009], ["O", "8j", 0.0269, 0.2519, 0.2795]], "relaxed_in": "r²SCAN+U (U = 2.5 eV on Fe)", "starting_structure": "a calculated one from the Materials Project"}, "ground_state": {"method": "r²SCAN+U", "program": "dft", "energy_above_hull_meV_per_atom": 0, "magnetic_order": "antiferromagnetic"}, "notes_on_the_results": {"notes": ["Every transition is moved up by 0.99 eV, which makes the least direct gap 3.56 eV, as in HSE06. The band gap in HSE06 is 3.49 eV, and without phonons nothing is absorbed between the two.", "The transition across r²SCAN+U's least direct gap is forbidden or nearly so: its Kane energy 2|p|²/m is under 0.01 eV. The first transition at that point whose mean Kane energy is 1 eV or more lies 1.50 eV higher.", "Direct absorption that is under 1 per μm, but can still matter in a thick piece, begins at the least direct gap of 3.56 eV.", "The polarisations' onsets lie close together: their spread, from where one reaches 1 per μm to where all do, is 0.08 eV.", "Up to 11 eV, the mean ε₂, smoothed by 0.1 eV, has peaks of 3.6 at 5.1 eV, 2.3 at 7.2 eV and 5.0 at 9.9 eV.", "The remaining notes are on the crystal's structure and ground state.", "In its magnetic order, a distortion shifts atoms by up to 0.01 Å, which is averaged out in the structure that is given."]}, "run_times": {"this_property": ["HSE06 single point with band energies (20 atoms, 36 k-points, bands at 7 k-points, spin-polarised): 44 s on 16 vCPUs (AMD EPYC).", "r²SCAN+U single point with independent-particle optics, 2 runs (20 atoms, 150 k-points, spin-polarised): 61 s (1 k-point for the optics, 61 empty bands) and 28 min (86 empty bands, k·p interpolation between the k-points) on 16 vCPUs (AMD EPYC).", "Together these used 7.8 vCPU-hours."]}}